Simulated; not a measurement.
{"formula": "Ac2CdZrO6", "space_group": "P2_1/c", "property": "Bader charges", "method": {"name": "r²SCAN, with Bader's analysis of the density", "program": "our DFT code", "known_error": "In our tests on over 100 crystals, our DFT code's and VASP's mean charges of an element differed by 0.01 e in the median, and by about 0.3 e at most, in perchlorates, where our DFT code's match a calculation with all the electrons."}, "notes": ["A Bader charge is not an oxidation state: in a salt it's usually smaller, and in an alloy it also counts how the atoms share the space.", "Our own script averages the atoms' charges, and gives any maximum of the density on a bond between two like atoms of a non-metal or metalloid to those atoms.", "The values leave out spin–orbit coupling.", "The remaining notes are on the crystal's structure and ground state.", "The gap in r²SCAN is typically 20 to 30% too narrow, by our tests."], "structure": {"cell": {"a": 5.905, "b": 6.086, "c": 10.266, "beta": 124.9}, "sites": [["Cd", "2a", 0, 0, 0], ["Ac", "4e", 0.2361, 0.0496, 0.7483], ["Zr", "2d", 0.5, 0, 0.5], ["O", "4e", 0.1625, 0.1888, 0.4499], ["O", "4e", 0.2537, 0.716, 0.4407], ["O", "4e", 0.3664, 0.0412, 0.2629]], "relaxed_in": "r²SCAN", "starting_structure": "a calculated one from the Alexandria database"}, "values": {"mean_charges_e": {"Cd": 1.28, "Ac": 2.27, "Zr": 2.6, "O": -1.4}, "mean_basin_volumes_Å3": {"Cd": 13.9, "Ac": 21.4, "Zr": 9.9, "O": 14.1}}, "ground_state": {"method": "r²SCAN", "program": "our DFT code", "energy_above_hull_meV_per_atom": 0, "magnetic_order": "none"}, "run_times": {"this_property": ["Our DFT code, r²SCAN single point with Bader charges (20 atoms, 140 k-points): 28 s on 16 vCPUs (Intel Xeon)."]}}